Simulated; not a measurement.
{"formula": "Rb3NaTi2Cl9", "space_group": "Cm", "property": "relaxed structure and formation energy", "method": {"name": "r²SCAN+U+rVV10 (U = 1.4 eV on Ti)", "program": "dft", "known_error": "On oxides and halides with a U in our tests, it missed measured formation enthalpies by 0.03 eV per atom and volumes by 2% on average. Its competing phases and elements may have used any of our builds. Put on one zero, their energies agreed within 0.13 meV per atom in nine of ten, but about one magnetic run in fifty ended in another state."}, "notes": ["A learned potential took the relaxation's first steps, and DFT finished it. No distortion of lower symmetry was looked for, except any that an order of spins or orbitals brings, so the crystal may be unstable against one.", "The hull is built from a list of measured and predicted phases of these elements, in the same method. Most of those were relaxed by a learned potential and then loosely by DFT, which in a few left the potential's cell as it was.", "The energies of the metals with a U, and of O₂, F₂ and Cl₂, each have a shift that is fitted to measured formation enthalpies.", "A label such as Rb1 counts that element's sites, in the structure's order.", "The formation energy is relative to bcc Rb, bcc Na, Ti's fitted energy and Cl₂'s fitted energy.", "Our list of phases has no other structure of this formula, so none was compared.", "In our tests on five chlorides and bromides, the gap in r²SCAN with a U was up to 1.5 eV too narrow.", "r²SCAN+U+rVV10 can choose the wrong magnetic order, or give one to a crystal that really has none.", "With a U, an order of the d orbitals can distort a crystal far more than it really does."], "caution": "Some of these results are doubtful; see the notes after them.", "structure": {"cell": {"a": 12.385, "b": 7.184, "c": 8.831, "beta": 90.21}, "sites": [["Rb", "2a", 0, 0, 0], ["Rb", "2a", 0.3278, 0, 0.6718], ["Rb", "2a", 0.66, 0, 0.3698], ["Na", "2a", 0.9979, 0, 0.513], ["Ti", "2a", 0.3311, 0, 0.1777], ["Ti", "2a", 0.665, 0, 0.8497], ["Cl", "2a", 0.1635, 0, 0.3189], ["Cl", "2a", 0.5059, 0, 0.0354], ["Cl", "2a", 0.8245, 0, 0.6857], ["Cl", "4b", 0.0787, 0.2569, 0.6934], ["Cl", "4b", 0.2581, 0.2412, 0.0075], ["Cl", "4b", 0.4024, 0.2406, 0.3368]], "relaxed_in": "r²SCAN+U+rVV10 (U = 1.4 eV on Ti)", "before_relaxation": {"source": "a calculated one from the Alexandria database", "space_group": "P-3m1", "cell": {"a": 7.242, "c": 8.959}, "sites": [["Rb", "1a", 0, 0, 0], ["Rb", "2d", "1/3", "2/3", 0.3498], ["Na", "1b", 0, 0, 0.5], ["Ti", "2d", "1/3", "2/3", 0.8435], ["Cl", "3e", 0.5, 0, 0], ["Cl", "6i", 0.1747, 0.8253, 0.6847]]}}, "values": {"formation_energy_eV_per_atom": -2.097, "energy_above_hull_meV_per_atom": 10, "band_gap_eV": 0.34, "gap_is_direct": false, "least_direct_gap_eV": 0.36, "density_g_per_cm3": 2.93, "volume_Å3_per_atom": 26.19, "magnetic_order": "ferromagnetic", "kind_of_order_is_decided_in_this_method": false, "net_moment_μB_per_formula_unit": 3.0, "dimensions_of_bonding": 3, "is_polar": true, "nearest_neighbours_Å": {"Ti–Cl": 2.39, "Na–Cl": 2.63, "Rb–Cl": 3.42}, "neighbours": {"Rb1": "12 Cl at 3.42 to 3.72 Å [RbCl₁₂ cuboctahedron]", "Rb2 and Rb3": "12 Cl at 3.45 to 3.90 Å [RbCl₁₂ cuboctahedron]", "Na": "6 Cl at 2.63 to 2.70 Å [NaCl₆ octahedron, angles 87 to 96°]", "Ti1": "6 Cl at 2.39 to 2.51 Å [TiCl₆ octahedron]", "Ti2": "6 Cl at 2.45 to 2.59 Å [TiCl₆ octahedron]", "Cl1, Cl3, Cl4 and Cl6": "1 Ti at 2.39 to 2.47 Å, 1 Na at 2.63 to 2.70 Å and 4 Rb at 3.42 to 3.72 Å", "Cl2 and Cl5": "2 Ti at 2.46 to 2.59 Å (170 to 174° apart) and 4 Rb at 3.51 to 3.90 Å"}, "lowest_mixture_of_other_formulas": [{"formula": "Rb3Ti2Cl9", "space_group": "Cmc2_1", "share_of_atoms": 0.467, "formation_energy_eV_per_atom": -2.116, "structure_is_by_analogy": true}, {"formula": "RbTiCl3", "space_group": "C2/c", "share_of_atoms": 0.333, "formation_energy_eV_per_atom": -2.076, "structure_is_from": "our own calculations"}, {"formula": "NaCl", "space_group": "Fm-3m", "share_of_atoms": 0.133, "formation_energy_eV_per_atom": -2.091, "structure_is_from": "the Materials Project"}, {"formula": "RbCl", "space_group": "Pm-3m", "share_of_atoms": 0.067, "formation_energy_eV_per_atom": -2.226, "structure_is_from": "the Materials Project"}], "energy_above_that_mixture_meV_per_atom": 10}, "notes_on_the_results": {"notes": ["The crystal's relaxation began in space group P-3m1 with 15 atoms in the primitive cell, and didn't keep that symmetry.", "Through its 6 Cl, Na shares corners with 6 Ti. Through its 6 Cl, each Ti shares corners with 3 Na and 3 Ti (Ti–Cl–Ti 170 to 174°). That count leaves out Rb.", "The RbCl in the mixture lies 5 meV per atom below its usual form, which is in space group Fm-3m (COD 9009736).", "The magnetic order is undecided, since the lowest states are too close to rank with confidence.", "Occupations of the d shells' natural orbitals, out of 1 for each spin, with U = 1.4 eV on Ti: Ti2, majority 0.95, 0.90, 0.15, 0.14, 0.06 and minority 0.14, 0.13, 0.05, 0.04 × 2; Ti1, majority 0.99, 0.24 × 2, 0.18, 0.15 and minority 0.21, 0.20, 0.08 × 2, 0.06.", "The electrons with a U may settle in several states, and this is the lowest that a search found in this cell. The orbitals with a U have less symmetry than the starting structure, and the atoms were free to follow.", "The band gap is indirect, from the zone-boundary point k = (0.5, 0.5, 0) to the zone-boundary point k = (0, 0, 0.5). Both edges of the gap belong to the majority spin. The least direct gap within one spin lies at the zone-boundary point k = (0.5, 0.5, 0). Here k is in the reciprocal axes of the conventional cell."]}, "run_times": {"relaxation_and_ground_state": ["The learned potential PET-MAD, first guess at the structure, which DFT may not use (15 atoms): 12 s on 4 vCPUs (AMD EPYC).", "r²SCAN+U+rVV10 single point, 2 runs (15 atoms, 36 k-points, spin-polarised): 80 to 84 s each on 4 vCPUs (Intel Xeon).", "r²SCAN+U+rVV10 search for the lowest filling of the orbitals, 3 runs (15 atoms, 9 k-points, spin-polarised, light settings): 4.2 to 16 min each on 4 vCPUs (Intel Xeon), summing to 26 min.", "r²SCAN+U+rVV10 single point, 5 runs (15 atoms): from 21 s (48 k-points, light settings) to 2.1 min (36 k-points, spin-polarised) on 4 vCPUs (Intel Xeon), summing to 4.3 min.", "r²SCAN+U+rVV10 single point, 21 runs (spin-polarised): from 23 s (15 atoms, 48 k-points, light settings) to 4.9 min (30 atoms, 54 k-points) on 16 vCPUs (Intel Xeon), summing to 24 min.", "r²SCAN+U+rVV10 relaxation, 2 runs (15 atoms, spin-polarised): 70 s (48 k-points, 6 steps) and 4.5 min (135 k-points, 13 steps) on 16 vCPUs (Intel Xeon).", "r²SCAN+U+rVV10 single point with band energies, 2 runs (15 atoms, 108 k-points, spin-polarised): 44 s (bands at 22 k-points) and 51 s (bands at 87 k-points) on 16 vCPUs (Intel Xeon).", "Together these used 11 vCPU-hours."]}}